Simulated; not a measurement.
{"formula": "Ti5Co6Ni", "space_group": "Immm", "property": "magnetic moments under pressure", "method": {"name": "r²SCAN, from cells of slightly less and more volume with the shape and atoms relaxed, at 0 K", "program": "dft", "known_error": "In our tests of r²SCAN on three strongly magnetic metals, the net moment's fall with pressure was within 12% of the measured one in two of them, but three times too small in YFe₂, and in 29 crystals whose d ln m/d ln V was 1 or more, another meta-GGA found no magnetic order in half, and typically differed by a factor of two in the rest."}, "notes": ["The remaining notes are on the crystal's structure and ground state.", "r²SCAN puts the magnetic metals Cr, Fe and Co too low in energy beside many of their compounds, so one that has been made can seem unstable, most of all where that element is among its competing phases.", "r²SCAN can give a metal moments that are too large, or that the real one lacks, and can choose the wrong order."], "values": {"log_moment_slope_with_log_volume": 2.15, "hydrostatic_bulk_modulus_GPa": 162}, "structure": {"cell": {"a": 4.141, "b": 5.94, "c": 12.487}, "sites": [["Ti", "2a", 0, 0, 0], ["Ti", "4i", 0, 0, 0.3454], ["Ti", "4j", 0.5, 0, 0.1703], ["Co", "4h", 0, 0.2647, 0.5], ["Co", "8l", 0, 0.2474, 0.1687], ["Ni", "2d", 0.5, 0, 0.5]], "relaxed_in": "r²SCAN", "starting_structure": "a calculated one from the Alexandria database"}, "ground_state": {"method": "r²SCAN", "program": "dft", "energy_above_hull_meV_per_atom": 56, "magnetic_order": "ferromagnetic"}, "notes_on_the_results": {"notes": ["With 2% less and more volume (steps of 0.02 in ln V), and the shape and atoms relaxed, in the same magnetic order, the pressure changes by +3.37 and −3.12 GPa, which is a bulk modulus of 162 GPa. Each 1% of volume changes a by 0.34%, b by 0.30% and c by 0.36%.", "The integral of the spin density's size, which is 1.00 μB per atom, changes by −4.40% when squeezed and by +4.20% when stretched, so d ln m/d ln V is 2.15. The net moment changes by −0.160 and +0.120 μB per formula unit."]}, "run_times": {"this_property": ["r²SCAN relaxation in a fixed cell, 8 runs (12 atoms, 560 k-points, spin-polarised): from 20 s (1 step) to 75 s (3 steps) on 16 vCPUs, summing to 5.7 min."]}}